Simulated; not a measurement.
{"formula": "GeTa(PO4)3", "space_group": "R3c", "property": "electric field gradients and quadrupole couplings", "method": {"name": "r²SCAN", "program": "dft", "known_error": "In our tests on 74 crystals, 83 quadrupole couplings of various elements lay typically 10% from the measured ones, and within 25% four times in five, though small ones can be far off."}, "notes": ["The gradients are for atoms at rest. Vzz is the tensor's principal value of largest size. A coupling is the size of eQVzz/h, for the isotope's tabulated quadrupole moment Q (Stone, IAEA, INDC(NDS)-0833, 2021). A site's number counts its element's sites in the structure's order.", "Spin–orbit coupling is left out, which can move the gradients at and beside Ta. In our tests it moved some heavy elements' by next to nothing, and Bi's in Bi₂Se₃ by over half.", "The remaining notes are on the crystal's structure and ground state.", "In a wide-gap oxide of Ti, V, Nb, Ta, Mo or W, the gap in r²SCAN is typically 0 to 15% below the measured edge of absorption, by our tests.", "With spin–orbit coupling a gap in r²SCAN is usually too narrow, so it needn't be nearer the real one than the gap without."], "structure": {"cell": {"a": 8.468, "c": 21.716}, "sites": [["Ge", "6a", 0, 0, -0.0006], ["Ta", "6a", 0, 0, 0.2163], ["P", "18b", 0.0222, 0.2925, 0.104], ["O", "18b", 0.0166, 0.2038, 0.7625], ["O", "18b", 0.0516, 0.2049, 0.0472], ["O", "18b", 0.1608, 0.4727, 0.8279], ["O", "18b", 0.1923, 0.4747, 0.1133]], "relaxed_in": "r²SCAN", "starting_structure": "a calculated one from the Materials Project"}, "values": {"sites": {"Ge": {"Vzz_1e21_V_per_m2": -0.142, "asymmetry": 0.0, "isotope": "73Ge", "quadrupole_coupling_size_MHz": 0.673, "highest_NQR_line_MHz": 0.112}, "Ta": {"Vzz_1e21_V_per_m2": 10.7, "asymmetry": 0.0, "isotope": "181Ta", "quadrupole_coupling_size_MHz": 822, "highest_NQR_line_MHz": 176}, "P": {"Vzz_1e21_V_per_m2": -1.83, "asymmetry": 0.23}, "O1": {"Vzz_1e21_V_per_m2": 9.73, "asymmetry": 0.07, "Vzz_axis": "towards a neighbouring P", "isotope": "17O", "quadrupole_coupling_size_MHz": 6.02, "highest_NQR_line_MHz": 1.81}, "O2": {"Vzz_1e21_V_per_m2": 13.3, "asymmetry": 0.12, "Vzz_axis": "towards a neighbouring P", "isotope": "17O", "quadrupole_coupling_size_MHz": 8.25, "highest_NQR_line_MHz": 2.47}, "O3": {"Vzz_1e21_V_per_m2": 9.88, "asymmetry": 0.07, "Vzz_axis": "towards a neighbouring P", "isotope": "17O", "quadrupole_coupling_size_MHz": 6.12, "highest_NQR_line_MHz": 1.83}, "O4": {"Vzz_1e21_V_per_m2": 13.1, "asymmetry": 0.17, "Vzz_axis": "at 15° to its shortest bond (to P)", "isotope": "17O", "quadrupole_coupling_size_MHz": 8.1, "highest_NQR_line_MHz": 2.41}}}, "ground_state": {"method": "r²SCAN", "program": "dft", "energy_above_hull_meV_per_atom": 0, "magnetic_order": "none"}, "notes_on_the_results": {"notes": ["By Löwdin's projections, O2's p orbital along the axis of Vzz holds 1.49 electrons, and the two across it 1.82 each on average; O3's p orbital along the axis of Vzz holds 1.54 electrons, and the two across it 1.77 each on average; O4's p orbital along the axis of Vzz holds 1.49 electrons, and the two across it 1.81 each on average. These counts move charge from anions to cations, so they compare only between sites with like neighbours, and to about 0.03 electron. In our tests such counts followed large changes of a gradient, but not always those of about 10%."]}, "run_times": {"this_property": ["r²SCAN single point with electric field gradients (34 atoms, 108 k-points): 15 s on 16 vCPUs (AMD EPYC).", "r²SCAN single point (34 atoms, 108 k-points): 18 s on 16 vCPUs (AMD EPYC).", "Together these used 8.8 vCPU-minutes."]}}